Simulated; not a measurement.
{"formula": "BaSr2Mn2Si4O14", "space_group": "C2", "property": "surface energy and band edges", "of": {"face": "(3 1 1)", "terminations": ["half a plane of O, with O at 0.57 Å beneath it as cut", "half a plane of O, with O at 0.16 Å beneath it as cut"]}, "method": {"name": "r²SCAN+U (U = 1.7 eV on Mn) on a slab, with HSE06 for the band edges that are marked so", "program": "dft"}, "notes": ["The cut leaves half of one plane on each side, and a face that ends in a whole plane can have very different values.", "The cut breaks 6.4 Sr–O (2.57 to 2.75 Å), 3.2 Ba–O (2.86 to 3.02 Å), 3.2 Mn–O (1.89 to 2.15 Å) and 3.2 Si–O (1.61 to 1.68 Å) bonds per nm², for the two new faces together.", "The slab's two sides differ, so its energy and stress are their means, and any pair of numbers is in the order of the terminations.", "The slab is bare and stoichiometric. A learned potential (PET-OMat) chose its cut and starting positions, from which r²SCAN+U relaxed it, with its middle held.", "The remaining notes are on the crystal's structure and ground state.", "In our tests on oxides, the gap in r²SCAN with a U missed measured ones by 0.5 eV on average, and was about as often too wide as too narrow.", "r²SCAN+U can choose the wrong magnetic order, or give one to a crystal that really has none."], "caution": "Some of these results are doubtful; see the notes after them.", "values": {"mean_surface_energy_J_per_m2": null, "ionisation_energy_eV": null, "electron_affinity_eV": null}, "structure": {"cell": {"a": 14.665, "b": 7.789, "c": 5.165, "beta": 93.33}, "sites": [["Ba", "2a", 0, 0.0032, 0], ["Sr", "4c", 0.2039, 0.3246, 0.9814], ["Mn", "2a", 0, 0.53, 0], ["Mn", "2b", 0, 0.3366, 0.5], ["Si", "4c", 0.1309, 0.6532, 0.462], ["Si", "4c", 0.1742, 0.0303, 0.5141], ["O", "4c", 0.0599, 0.3533, 0.1929], ["O", "4c", 0.0621, 0.7055, 0.221], ["O", "4c", 0.0966, 0.146, 0.6347], ["O", "4c", 0.099, 0.5141, 0.6688], ["O", "4c", 0.1623, 0.8306, 0.6236], ["O", "4c", 0.184, 0.0348, 0.2088], ["O", "4c", 0.2272, 0.5886, 0.3301]], "relaxed_in": "r²SCAN+U (U = 1.7 eV on Mn)", "starting_structure": "a measured one from the Crystallography Open Database", "slab": {"atoms": 138, "thickness_A": 18.9, "surface_cell": {"a": 9.35, "b": 10.0, "gamma": 89.1}}}, "ground_state": {"method": "r²SCAN+U", "program": "dft", "energy_above_hull_meV_per_atom": 0, "magnetic_order": "ferromagnetic", "kind_of_order_is_decided_in_this_method": false}, "notes_on_the_results": {"notes": ["The slab, or the cell that it's set against, may not have kept the crystal's state of spins and orbitals, since the slab has under a quarter of that cell's gap. So its figures are unreliable, and none is given as a value.", "In the slab's middle, the orbitals that have a U started from the crystal's own filling. Near its faces they went on from a thinner slab's, which had started from that too. The free atoms were slightly shaken. Some or all of the outer Mn ions ended in another filling than the crystal's. The outer ions' other fillings weren't searched, and one may lie lower.", "The remaining notes are on the crystal's structure and ground state.", "The magnetic order is undecided, since the lowest states are too close to rank with confidence."], "on_the_method": {"known_error": "None applies, since it gives no value."}}, "run_times": {"this_property": ["The learned potential PET-OMat, first guess at the structure, which DFT may not use (23 atoms): 11 s on 4 vCPUs (AMD EPYC).", "The learned potential PET-OMat, screening and relaxations of candidate slabs, 6 runs: from 85 s (at most 96 atoms, 1 face) to 10 min (at most 96 atoms, 12 faces) on 16 vCPUs, summing to 38 min.", "r²SCAN+U single point, 34 runs (spin-polarised): from 16 s (23 atoms, 48 k-points) to 17 min (115 atoms, 44 k-points, cell with vacuum) on 16 vCPUs (AMD EPYC), summing to 2.8 h.", "r²SCAN+U single point, 6 runs (spin-polarised, cell with vacuum): from 12 min (115 atoms, 44 k-points) to 62 min (138 atoms, 44 k-points) on 32 vCPUs, summing to 2.4 h.", "r²SCAN+U relaxation in a fixed cell, 13 runs (spin-polarised): from 43 s (23 atoms, 56 k-points, 6 steps) to 18 min (115 atoms, 21 k-points, cell with vacuum, 8 steps) on 16 vCPUs (AMD EPYC), summing to 86 min.", "HSE06 single point with band energies (23 atoms, 30 k-points, bands at 3 k-points, spin-polarised): 90 s on 16 vCPUs (AMD EPYC).", "r²SCAN+U single point with band energies (23 atoms, 30 k-points, bands at 1 k-point, spin-polarised): 35 s on 4 vCPUs (AMD EPYC).", "r²SCAN+U single point with band energies, 2 runs (138 atoms, spin-polarised, cell with vacuum): 10 min (9 k-points, bands at 14 k-points) and 14 min (12 k-points, bands at 22 k-points) on 16 vCPUs (AMD EPYC).", "HSE06 single point, 2 runs (spin-polarised, cell with vacuum): 2.1 h (92 atoms, 4 k-points) and 3.0 h (69 atoms, 8 k-points) on 32 vCPUs (AMD EPYC).", "HSE06 single point, unfinished (92 atoms, 8 k-points, spin-polarised, cell with vacuum): 10 h on 32 vCPUs (AMD EPYC).", "Together these used 643 vCPU-hours.", "These runs were for 9 cuts of its faces together."]}}